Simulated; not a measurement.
{"property": "hyperfine couplings of a paramagnetic defect, as ESR and ENDOR would see them", "host": "θ-Al₂O₃", "formula": "Al2O3", "defect": "F on a site of O next to F on a site of O", "symbol": "F_O–F_O", "charge": 1, "spin_S": "1/2", "lies_on": "site 1 of O's 3 kinds (3 Al at a mean 1.83 Å in the crystal) and site 3 of O's 3 kinds (3 Al at a mean 1.79 Å in the crystal)", "method": "Every coupling is calculated by DFT, and not measured, in the plane-wave PAW program VASP 6.6.1 (a patched build), with the tensors as in Szász, Hornos, Marsman and Gali (Phys. Rev. B 88, 075202). Each is under its method's name: the screened hybrid HSE06; DD-PBE0, an unscreened hybrid with a share of 1/ε∞ = 0.332 of exact exchange (with ε∞ from r²SCAN in our DFT code); the meta-GGA r²SCAN; or the GGA PBEsol. With less exact exchange a trapped carrier tends to spread further. The cell has 190 sites, on r²SCAN's lattice from our DFT code, with the Γ point alone, a cutoff of 400 eV and the PAW files Al_GW, F and O. The starting structure and the spin came from an earlier search over sites, shapes and spins, in r²SCAN and HSE06 in our DFT code. HSE06 relaxed it at that spin, aiming at forces under 0.05 eV/Å. Each method was then made self-consistent at that one structure and spin, from HSE06's orbitals. The contact term includes VASP's perturbative term for the core's polarisation at F and O, which VASP finds with a GGA's potential in every method. It leaves out the frozen core's polarisation at Al. The calculation is scalar-relativistic, with no spin–orbit coupling, and so has no g shift and no orbital term. It has no vibrations either. Nuclear spins, moments and abundances are from EasySpin's table, after Stone (IAEA INDC(NDS)-0658 and 0650).", "lab_check": "For nuclei other than transition-metal guests' own, the method passed its check against 73 measured couplings of 45 centres: HSE06's median error in a coupling's size was 7%, with 65 within 30%. DD-PBE0's was 7%, r²SCAN's 10% and PBEsol's 19%. HSE06's median error in 16 measured quadrupole couplings' sizes was 8%, and 58 of 71 centres had the point group of their source's model. Signs weren't checked, and many of the measured values were read from abstracts or from others' tables. Another 8 measured centres have no finished calculation.", "known_error": "In tests in HSE06 on a few centres, the largest coupling of the atom with the most spin changed by up to 7% in a cell twice as large (5 centres, in SiC, AlN, Si₃N₄ and HfO₂), by up to 3% with a higher cutoff and finer grids (9 centres), and by under 1% when relaxed further (10). In the first two of those tests, weaker couplings changed by up to 11% and 6%. All of those were at the Γ point. For five more centres in smaller cells of InGaZnO₄, In₂O₃ and ZnO, three of them at a mean-value point, the higher cutoff and finer grids changed none by over 4%. In narrower gaps the spin reaches further, and the errors are larger: for Se⁺ in Si, in PBEsol, 512 sites on a mesh changed the nearest Si's coupling by about 20%, and a weaker one by over a factor of two. Each PAW file was tested on a few small radicals or free ions, against all-electron X2C in PySCF in the same functional, with the coupling's operator by our own code. Each isotope below has VASP's error in a for the worst test with s-like spin, and for the worst with pure p or d spin, whose a comes from polarisation alone, where there was such a test. Those errors are percentages of the all-electron HSE06 value, and a positive one lies on the side away from zero. With p or d spin, much of r²SCAN's and PBEsol's difference from HSE06 in a is this error in the core's treatment, so b and the atoms' spins compare the functionals more fairly. The field gradients weren't tested in that way. Quadrupole couplings of B, Zn, Ga, Ge and In may be somewhat off. Searching 61 defects again, with three times the random moves, found a lower state at 7 of their 183 stable charges (4%).", "definitions": "Couplings are for H = S·A·I, with the state's whole spin S, and include the sign of the isotope's magnetic moment. The isotropic part a is the contact term. The axial part b is half of the dipolar principal value of largest size, so an axial tensor has a + 2b along its axis and a − b across it. At g = 2, 28.0 MHz splits a line by 1 mT. Vzz is the electric field gradient's principal value of largest size, and η is |Vxx − Vyy|/|Vzz|. In the methods other than HSE06, b and Vzz are from the principal values whose axes lie nearest to HSE06's. An atom's spin is the net spin, in electrons, of all the space that is nearer to it than to any other atom, so a vacancy's is shared among its neighbours. The parts by angular momentum are those within its PAW sphere, which misses much of a diffuse orbital and can take in some of a neighbour's. Places are in Å from the defect's middle. They and the axes are in the Cartesian frame of the primitive cell below. A small v is a vacancy.", "notes": ["In the search this charge was never the lowest, at any Fermi level in the gap, so it would be seen only out of equilibrium, as after light or irradiation.", "The quadrupole coupling of Al may be somewhat too small, through its PAW file."], "structure_in_HSE06": {"in_words": "One F lies on a 3-fold site of O, with 3 Al at 1.84 to 1.98 Å. One F lies on a 3-fold site of O, with 3 Al at 1.85 to 2.12 Å. Those two atoms are 3.09 Å apart.", "atoms_as_element_x_y_z_spin": ["F 0.80 0.79 1.06 0.11", "F -0.80 -0.79 -1.06 0.06", "Al 2.62 0.78 1.31 0.01", "Al -0.51 -0.56 0.74 0.33", "Al -0.43 -2.24 -2.29 0.00", "Al -0.56 2.15 0.60 0.24", "Al -0.44 0.88 -2.32 0.00", "O -0.30 -0.68 -3.50 0.00", "O 2.74 2.21 0.15 0.00", "O 2.75 -0.66 0.15 0.00", "O 2.28 2.21 2.65 0.00", "O 0.02 0.76 3.55 0.00", "O 2.29 -0.67 2.65 0.00"]}, "spin_on_all_atoms_by_element": {"HSE06": {"Al": 0.59, "F": 0.17, "O": 0.23}, "DD-PBE0": {"Al": 0.6, "F": 0.17, "O": 0.23}, "r²SCAN": {"Al": 0.6, "F": 0.17, "O": 0.23}, "PBEsol": {"Al": 0.57, "F": 0.17, "O": 0.26}}, "isotopes": {"¹⁹F": {"I": "1/2", "γ/2π_MHz/T": 40.078, "natural_abundance_percent": 100.0, "tests_on_radicals": {"with s-like spin": {"all_electron_a_in_HSE06_MHz": 999, "VASP's_error_percent": {"HSE06": -1, "r²SCAN": 7, "PBEsol": 0}}, "with pure p spin": {"all_electron_a_in_HSE06_MHz": 153, "VASP's_error_percent": {"HSE06": 32, "r²SCAN": 205, "PBEsol": 59}}, "VASP's_error_in_b_in_HSE06_percent": 1}}, "²⁷Al": {"I": "5/2", "γ/2π_MHz/T": 11.103, "Q_barn": 0.1466, "natural_abundance_percent": 100.0, "tests_on_radicals": {"with s-like spin": {"all_electron_a_in_HSE06_MHz": 640, "VASP's_error_percent": {"HSE06": -1, "r²SCAN": -5, "PBEsol": 0}}, "with pure p spin": {"all_electron_a_in_HSE06_MHz": -118, "VASP's_error_percent": {"HSE06": 4, "r²SCAN": 11, "PBEsol": -4}}, "VASP's_error_in_b_in_HSE06_percent": 0}}, "¹⁷O": {"I": "5/2", "γ/2π_MHz/T": -5.774, "Q_barn": -0.0256, "natural_abundance_percent": 0.038, "tests_on_radicals": {"with s-like spin": {"all_electron_a_in_HSE06_MHz": -275, "VASP's_error_percent": {"HSE06": 3, "r²SCAN": 15, "PBEsol": 6}}, "with pure p spin": {"all_electron_a_in_HSE06_MHz": -58.8, "VASP's_error_percent": {"HSE06": 5, "r²SCAN": 69, "PBEsol": 19}}, "VASP's_error_in_b_in_HSE06_percent": 2}}}, "about_the_shells": "No symmetry was imposed on the runs. The approximate point group has those of the crystal's operations that keep the nearby atoms within 0.07 Å (0.2 Å in a flexible network, if its bonds match), and the main spins and their couplings within 15%, in HSE06 or on a mesh if one was run. Spins and tensors are averaged over it, since the supercell and its k-point often have less symmetry than the defect. Where they split like nuclei by more than that, the group found is too low. A shell is the nuclei of one element that lie about as far from the defect's middle and whose principal values match within about 5% of the largest, by symmetry or by chance. Its values are their mean, and its place, neighbours and axis are those of one of them. Only the defect's own atoms, those with the most spin and the most strongly coupled are given, and none that lies nearly as close to the defect's image in the next cell. The values are for one frozen structure, whose spin can be gathered on fewer atoms than ESR finds. A real centre that hops or tunnels between like distortions shows their average, and one on another of the host's sites may differ.", "approximate_point_group": "C1", "shells": [{"nucleus": "¹⁹F", "count": 1, "role": "the defect's own", "place_Å": "0.80 0.79 1.06", "from_the_nearest_atom_with_the_most_spin_Å": 1.9, "neighbours": "3 Al at 1.84 to 1.98 Å", "spin_on_each_atom": {"HSE06": 0.108, "DD-PBE0": 0.109, "r²SCAN": 0.107, "PBEsol": 0.105}, "spin_in_its_sphere_in_HSE06": {"s": 0.016, "p": 0.045}, "isotropic_a_MHz": {"HSE06": 1619, "DD-PBE0": 1631, "r²SCAN": 1615, "PBEsol": 1592}, "core's_part_of_a_in_HSE06_MHz": -51.0, "axial_b_MHz": {"HSE06": 120, "DD-PBE0": 123, "r²SCAN": 121, "PBEsol": 112}, "principal_values_in_HSE06_MHz": [1860, 1501, 1496], "axis_of_b_in_HSE06": "0.92 0.07 0.38"}, {"nucleus": "¹⁹F", "count": 1, "role": "the defect's own", "place_Å": "-0.80 -0.79 -1.06", "from_the_nearest_atom_with_the_most_spin_Å": 1.85, "neighbours": "3 Al at 1.85 to 2.12 Å", "spin_on_each_atom": {"HSE06": 0.064, "DD-PBE0": 0.064, "r²SCAN": 0.063, "PBEsol": 0.065}, "spin_in_its_sphere_in_HSE06": {"s": 0.007, "p": 0.02}, "isotropic_a_MHz": {"HSE06": 728, "DD-PBE0": 719, "r²SCAN": 733, "PBEsol": 786}, "core's_part_of_a_in_HSE06_MHz": -21.7, "axial_b_MHz": {"HSE06": 54.1, "DD-PBE0": 55.2, "r²SCAN": 54.5, "PBEsol": 50.3}, "principal_values_in_HSE06_MHz": [837, 676, 672], "axis_of_b_in_HSE06": "0.04 0.65 0.76"}, {"nucleus": "²⁷Al", "count": 1, "role": "the one with the most spin in HSE06", "place_Å": "-0.51 -0.56 0.74", "neighbours": "2 O at 1.76 to 1.77 Å and 2 F at 1.85 to 1.90 Å", "spin_on_each_atom": {"HSE06": 0.328, "DD-PBE0": 0.331, "r²SCAN": 0.327, "PBEsol": 0.304}, "spin_in_its_sphere_in_HSE06": {"s": 0.081, "p": 0.069, "d": 0.016}, "isotropic_a_MHz": {"HSE06": 766, "DD-PBE0": 764, "r²SCAN": 748, "PBEsol": 762}, "axial_b_MHz": {"HSE06": 30.1, "DD-PBE0": 30.7, "r²SCAN": 30.0, "PBEsol": 26.8}, "principal_values_in_HSE06_MHz": [826, 736, 736], "axis_of_b_in_HSE06": "-0.23 0.92 -0.32", "quadrupole_coupling_eQVzz/h_MHz": {"HSE06": 18.2, "DD-PBE0": 18.4, "r²SCAN": 17.7, "PBEsol": 17.0}, "η_in_HSE06": 0.55}, {"nucleus": "²⁷Al", "count": 1, "place_Å": "-0.56 2.15 0.60", "from_the_nearest_atom_with_the_most_spin_Å": 2.71, "neighbours": "3 O at 1.75 to 1.80 Å and 1 F at 1.98 Å", "spin_on_each_atom": {"HSE06": 0.237, "DD-PBE0": 0.239, "r²SCAN": 0.236, "PBEsol": 0.219}, "spin_in_its_sphere_in_HSE06": {"s": 0.039, "p": 0.048, "d": 0.018}, "isotropic_a_MHz": {"HSE06": 361, "DD-PBE0": 359, "r²SCAN": 360, "PBEsol": 365}, "axial_b_MHz": {"HSE06": 22.1, "DD-PBE0": 22.5, "r²SCAN": 22.0, "PBEsol": 19.9}, "principal_values_in_HSE06_MHz": [405, 339, 339], "axis_of_b_in_HSE06": "0.15 0.99 0.03", "quadrupole_coupling_eQVzz/h_MHz": {"HSE06": 17.7, "DD-PBE0": 17.8, "r²SCAN": 17.2, "PBEsol": 17.0}, "η_in_HSE06": 0.41}, {"nucleus": "¹⁷O", "count": 1, "place_Å": "-0.78 2.25 -1.13", "from_the_nearest_atom_with_the_most_spin_Å": 3.39, "neighbours": "3 Al at 1.75 to 1.86 Å", "spin_on_each_atom": {"HSE06": 0.056, "DD-PBE0": 0.056, "r²SCAN": 0.057, "PBEsol": 0.056}, "spin_in_its_sphere_in_HSE06": {"s": 0.007, "p": 0.03}, "isotropic_a_MHz": {"HSE06": -67.8, "DD-PBE0": -67.9, "r²SCAN": -70.7, "PBEsol": -69.0}, "core's_part_of_a_in_HSE06_MHz": 4.09, "axial_b_MHz": {"HSE06": -6.69, "DD-PBE0": -6.77, "r²SCAN": -7.0, "PBEsol": -6.41}, "principal_values_in_HSE06_MHz": [-81.2, -61.3, -60.9], "axis_of_b_in_HSE06": "0.01 0.71 -0.70", "quadrupole_coupling_eQVzz/h_MHz": {"HSE06": 3.07, "DD-PBE0": 3.06, "r²SCAN": 2.92, "PBEsol": 2.89}, "η_in_HSE06": 0.12}, {"nucleus": "¹⁷O", "count": 1, "place_Å": "-1.72 -0.70 2.01", "from_the_nearest_atom_with_the_most_spin_Å": 1.76, "neighbours": "4 Al at 1.76 to 1.98 Å", "spin_on_each_atom": {"HSE06": 0.047, "DD-PBE0": 0.047, "r²SCAN": 0.047, "PBEsol": 0.047}, "spin_in_its_sphere_in_HSE06": {"s": 0.006, "p": 0.028}, "isotropic_a_MHz": {"HSE06": -58.3, "DD-PBE0": -58.2, "r²SCAN": -59.5, "PBEsol": -59.5}, "core's_part_of_a_in_HSE06_MHz": 4.12, "axial_b_MHz": {"HSE06": -6.57, "DD-PBE0": -6.63, "r²SCAN": -6.68, "PBEsol": -6.31}, "principal_values_in_HSE06_MHz": [-71.4, -51.9, -51.5], "axis_of_b_in_HSE06": "-0.47 -0.54 0.70", "quadrupole_coupling_eQVzz/h_MHz": {"HSE06": -0.68, "DD-PBE0": -0.67, "r²SCAN": -0.62, "PBEsol": -0.65}, "η_in_HSE06": 0.59}, {"nucleus": "¹⁷O", "count": 1, "place_Å": "-1.71 2.23 1.97", "from_the_nearest_atom_with_the_most_spin_Å": 3.27, "neighbours": "4 Al at 1.79 to 2.00 Å", "spin_on_each_atom": {"HSE06": 0.042, "DD-PBE0": 0.042, "r²SCAN": 0.042, "PBEsol": 0.042}, "spin_in_its_sphere_in_HSE06": {"s": 0.005, "p": 0.023}, "isotropic_a_MHz": {"HSE06": -47.5, "DD-PBE0": -47.5, "r²SCAN": -49.4, "PBEsol": -48.3}, "core's_part_of_a_in_HSE06_MHz": 3.35, "axial_b_MHz": {"HSE06": -5.32, "DD-PBE0": -5.39, "r²SCAN": -5.51, "PBEsol": -5.03}, "principal_values_in_HSE06_MHz": [-58.1, -42.3, -42.1], "axis_of_b_in_HSE06": "-0.47 0.62 0.63", "quadrupole_coupling_eQVzz/h_MHz": {"HSE06": -1.04, "DD-PBE0": -1.03, "r²SCAN": -0.97, "PBEsol": -0.99}, "η_in_HSE06": 0.43}, {"nucleus": "¹⁷O", "count": 1, "place_Å": "-3.23 0.77 0.18", "from_the_nearest_atom_with_the_most_spin_Å": 3.07, "neighbours": "3 Al at 1.76 to 1.88 Å", "spin_on_each_atom": {"HSE06": 0.046, "DD-PBE0": 0.046, "r²SCAN": 0.047, "PBEsol": 0.048}, "spin_in_its_sphere_in_HSE06": {"s": 0.004, "p": 0.019}, "isotropic_a_MHz": {"HSE06": -32.3, "DD-PBE0": -32.2, "r²SCAN": -35.3, "PBEsol": -34.2}, "core's_part_of_a_in_HSE06_MHz": 2.84, "axial_b_MHz": {"HSE06": -4.29, "DD-PBE0": -4.33, "r²SCAN": -4.71, "PBEsol": -4.28}, "principal_values_in_HSE06_MHz": [-40.9, -28.1, -28.0], "axis_of_b_in_HSE06": "1.00 -0.06 -0.01", "quadrupole_coupling_eQVzz/h_MHz": {"HSE06": 3.1, "DD-PBE0": 3.12, "r²SCAN": 2.96, "PBEsol": 2.8}, "η_in_HSE06": 0.23}], "agreement_between_methods": {"about": "Each is against HSE06. The overlap is 1 − Σ|s − s′|/Σ(|s| + |s′|) over all atoms, and is 1 where their spins are the same. The counts and the mean are over the shells above that have a principal value of 5 MHz or more in HSE06, and the mean is of the changes' sizes, in the principal value whose axis lies nearest to that of HSE06's largest.", "DD-PBE0": {"overlap_of_the_atoms'_spins": 0.99, "shells_with_the_same_sign_of_a": "8 of 8", "same_strongest_shell": true, "mean_change_in_the_largest_principal_value_percent": 0}, "r²SCAN": {"overlap_of_the_atoms'_spins": 0.99, "shells_with_the_same_sign_of_a": "8 of 8", "same_strongest_shell": true, "mean_change_in_the_largest_principal_value_percent": 3}, "PBEsol": {"overlap_of_the_atoms'_spins": 0.95, "shells_with_the_same_sign_of_a": "8 of 8", "same_strongest_shell": true, "mean_change_in_the_largest_principal_value_percent": 2}}, "host_crystal": {"space_group": "C2/m", "primitive_cell_Å": ["0.0000 2.9100 0.0000", "-1.3533 0.0000 5.4554", "5.9045 -1.4550 -0.0128"], "supercell_matrix": [[4, -1, 0], [1, -1, -2], [3, 2, 1]], "nearest_image_Å": 12.9}, "run_times": ["a rough start in PBEsol or PBEsol+U, an HSE06 relaxation, and the couplings in HSE06 and then in the three other methods, in VASP (190 atoms): 4,058 s on 16 vCPUs (AMD EPYC)."]}